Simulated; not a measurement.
{"formula": "YAlC", "space_group": "Cmcm", "property": "pair of antisites", "of": {"defect": "Al and Y on each other's sites", "charge": 0}, "method": {"name": "r²SCAN+rVV10 supercell, relaxed in a fixed cell", "program": "dft", "known_error": "It wasn't checked against measurement; in seven tests a larger cell changed it by up to 0.34 eV, and may change it by more where the two atoms aren't neighbours or leave their sites."}, "notes": ["Two nearby atoms of unlike elements, from among Al and Y, were exchanged in a supercell of 60 atoms that repeats every 10.1 Å, and all atoms were relaxed in the fixed cell."], "values": {"energy_to_exchange_two_nearby_atoms_eV": 3.94}, "structure": {"cell": {"a": 3.4, "b": 11.404, "c": 5.035}, "sites": [["Y", "4c", 0, 0.1723, 0.25], ["Al", "4c", 0, 0.4293, 0.25], ["C", "4c", 0, 0.8277, 0.25]], "relaxed_in": "r²SCAN+rVV10", "starting_structure": "a calculated one from the Materials Cloud three-dimensional crystals database, as copied in the data set Massive Atomic Diversity"}, "ground_state": {"method": "r²SCAN+rVV10", "program": "dft", "energy_above_hull_meV_per_atom": 4, "magnetic_order": "none"}, "notes_on_the_results": {"notes": ["The cheapest pair is Al–Y (3.25 Å), whose exchange takes 3.94 eV.", "The mean distance to the atoms that were nearest to each site goes from 2.06 to 2.41 Å with Y on Al's site and from 2.49 to 2.17 Å with Al on Y's site. The distances that shorten by 0.4 Å or more, to under 3.6 Å, are 1 Al–Al from 2.93 to 2.53 Å and 2 C–Y from 4.11 to 3.31 Å. One Y atom moves by 0.6 Å.", "A learned potential (PET-OMat) gave DFT its first guesses, and found no other low minimum by pushing the atoms around this pair, leaving aside any in which it goes back. Also relaxed: Al–Y (2.93 Å), 0.62 eV higher."]}, "run_times": {"this_property": ["The learned potential PET-OMat, relaxations of a supercell with an antisite pair (60 atoms, 2 defect positions): 22 s on 16 vCPUs (Intel Xeon).", "r²SCAN+rVV10 relaxation in a fixed cell, 3 runs (60 atoms, 16 k-points): from 99 s (5 steps) to 6.0 min (7 steps) on 16 vCPUs (AMD EPYC), summing to 12 min.", "r²SCAN+rVV10 single point, 2 runs: 10 s (6 atoms, 1,500 k-points) and 2.1 min (60 atoms, 150 k-points) on 16 vCPUs (AMD EPYC).", "r²SCAN+rVV10 single point (6 atoms, 160 k-points): 5 s on 4 vCPUs (AMD EPYC).", "Together these used 4.0 vCPU-hours.", "Its runs, timed or not, include those on the perfect crystal."]}}